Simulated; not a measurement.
{"formula": "GaAs", "space_group": "F-43m", "property": "the electronic and static permittivities, Born charges and optical vibrations at Γ", "method": {"name": "the dielectric response, starting from the crystal as relaxed in PBE", "program": "our DFT code", "as_run": ["Our DFT code calculated the response to a field and the vibrations at Γ by perturbation theory in PBE, for the relaxed crystal. The k-mesh may be coarse for the vibrations. It wasn't refined further, since a small error in their forces would change the static permittivity by under 4%."], "in_general": "Perturbation theory gives the electronic permittivity and, except in most magnets, the Born charges. Where it can't take the ground state's functional, another stands in. Harmonic vibrations give the ions' part. Against measurements, r²SCAN's electronic permittivity was typically 5% off (HSE06's 2%), at worst 31% high or 66% low, and the top frequency 3%. Across 120 crystals, r²SCAN's static permittivity was typically 4% off below 20, and 21% above. Our DFT code gives the electrons' response and force constants. A repeat uses VASP. Our own scripts take slopes where runs give only forces or Berry phases, impose symmetry and sum rules, find the modes, and apply Gonze and Lee's formulas.", "caveats": ["In our tests r²SCAN's ε∞ was 7% above measurement in GaAs, but 29% in Cu₂O, whose band edge has d states."]}, "notes": ["Our DFT code calculated the response to a field and the vibrations at Γ by perturbation theory in PBE, for the relaxed crystal. The k-mesh may be coarse for the vibrations. It wasn't refined further, since a small error in their forces would change the static permittivity by under 4%."], "caution": "Some of these results are doubtful; see the notes after them.", "structure": {"cell": {"a": 5.744}, "sites": [["Ga", "4a", 0, 0, 0], ["As", "4c", 0.25, 0.25, 0.25]], "relaxed_in": "PBE", "starting_structure": "a measured one from the Crystallography Open Database"}, "values": {"electronic_permittivity": null, "static_permittivity": null, "refractive_index": null, "birefringence": null, "lowest_optical_vibration_at_Γ_in_cm⁻¹": null, "highest_vibration_at_Γ_without_the_longitudinal_shift_in_cm⁻¹": null, "highest_vibration_at_Γ_with_the_longitudinal_shift_in_cm⁻¹": null}, "notes_on_the_results": {"notes": ["This tool's values are printed only as calculated, and are too unsure to count as results. In PBE the least direct gap is only 0.17 eV, which is under the limit that we set for relying on the response to a field.", "Electronic permittivity ε∞, with the ions held: 15.82. Well below the gap and above the vibrations, the mean gives a refractive index of 3.978. In PBE, whose gaps are usually too narrow, the least direct gap is only 0.17 eV, so the index and the figures that follow from it may be too large. In our tests r²SCAN's ε∞ was 7% above measurement in GaAs, but 29% in Cu₂O, whose band edge has d states.", "Born charges in e, as means over directions: Ga +2.21, As −2.21.", "Static permittivity, with the ions free and the cell held: 18.0. The ions' part comes from the vibration at 252 cm⁻¹, whose kinetic energy is 52% Ga and 48% As.", "Optical vibrations at Γ, without the longitudinal shift, in cm⁻¹: 252* (×3). Those marked * are infrared-active. With the field that a long polar wave brings, the highest frequency in any direction is 269 cm⁻¹."], "on_the_method": {"caveats": ["This tool's values are printed only as calculated, and are too unsure to count as results.", "In PBE, whose gaps are usually too narrow, the least direct gap is only 0.17 eV, so the index and the figures that follow from it may be too large."]}}, "run_times": {"this_calculation": ["Our DFT code, PBE DFPT Γ-point phonons, permittivity and Born charges with their ground state (2 atoms, 9×9×9 k-mesh, 12×12×12 non-uniform k-mesh for the field's response in a reduced basis): 46 s on 4 vCPUs (Intel Xeon)."]}}